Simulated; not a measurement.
{"step": "Si–H + HCl → Si–Cl + H₂", "site": "a dangling bond on Si, backed by three O", "place": "2.6 Å into the amorphous SiO₂ from interface 1, Si(001) under SiO₂", "stack": "SiO₂ on Si(001) (model 2)", "series": ["a molecule that takes the H off one passivated site (at H141, a dangling bond on Si, backed by three O) in a stack of SiO₂ on Si(001) (model 2), by the molecule", "the step X–H + HCl → X–Cl + H₂ (X is the site's own atom), at the dangling bonds in a stack of SiO₂ on Si(001) (model 2)"], "model": "The clean cell has 257 atoms and is 12.2 × 12.2 Å in the plane. It repeats 18 Å of Si and 12 Å of amorphous SiO₂, with no vacuum. In the plane the Si has r²SCAN's lattice constant (a = 5.444 Å). The film is one small, fully bonded network of about 2.2 g/cm³, which stands in for the glass. The channel's atoms with one, two and three bonds to O number 5, 4 and 3 at interface 1, and 3, 4 and 5 at interface 2. The cell is one of 48 networks that were annealed by switching bonds under a model of springs, with six H atoms on chosen sorts of site. The learned potential PET-MAD relaxed the lowest, and r²SCAN chose among eight for a low energy, a clean gap, a small field in the channel and a usual density. The cell was aged until 47 anneals and pushes with PET-MAD proposed nothing that r²SCAN put 0.01 eV lower. r²SCAN then relaxed its atoms and its period. A real interface has many local structures, and this is only one.", "method": "Plane-wave PAW DFT in our DFT code, with waves that fade out about a cutoff of 510 eV and end at 561, the one k-point (¼, ¼, ¼) and 0.01 eV of Gaussian smearing. A model of springs sketched routes for this step, with its possible partners and the sides from which they meet. PET-MAD and another learned potential followed those, and proposed 2 routes. The meta-GGA r²SCAN took a single point at each one's top, and relaxed the ends of each, with all atoms free in a fixed lattice. It ran a climbing-image nudged elastic band of five inner images on 1 of them. The screened hybrid HSE06 then relaxed that route's ends and band again. The values in the double range-separated hybrid HISS are single points on HSE06's structures. The values in r²SCAN+rVV10 and the GGA RPBE are single points on r²SCAN's structures. The periodic images of each stage's fitted dipole are removed by this study's own model of layered dielectrics. Every functional's start, top and end were solved with a search for lower electronic states. This is one step at one site of one model, and another mechanism can be lower. The energies have no vibrations, tunnelling or temperature.", "known_errors": "Against 10 measured activation energies of H₂'s reaction with dangling bonds and of the H's loss, with zero-point terms, HSE06 was 0.35 eV off on average (16% of their size). That missed our marks, but beat predicting no change between like cases. The others' mean misses were: HISS 0.36 eV (17%), r²SCAN 0.39 eV (18%). At the Si and Ge of a channel, its barriers counted from H₂ in the gas were on average 0.33 eV too low (21%), and its energies to free an H atom 0.48 eV too high (18%). Some of the measured barriers count from H₂ dissolved in the oxide, which could move that first error by 0.1 eV (6%) either way. Those are all in Si, SiGe, SiC or SiO₂, and no other material's, passivant's or step's energy was checked. In 162 cases drawn at random, a wider search from another seed found a top over 0.1 eV lower in r²SCAN for 11, by up to 1.05 eV (65% of its barrier). In 124 cases, VASP's r²SCAN barrier on the same structures differed by 0.01 eV on average (0.9%). A site alone was relaxed once from the clean stack's structure, with no search for lower forms. ", "conventions": "The reaction energy is the end's less the start's. Each is this route's own local minimum, with the reactants or the products side by side, and their lowest form can lie well under it. Atoms keep their numbers in the clean stack, but for added ones and the site's own H, which follow those, and z runs across the layers. Each near atom is given in one periodic image, so a bond may cross the cell's edge. An IAO charge is an atom's charge in our DFT code's intrinsic atomic orbitals.", "bonds_in_HSE06": {"broken": ["Si140–H258", "Cl259–H260"], "formed": ["Si140–Cl259", "H258–H260"]}, "barrier_eV": {"HSE06": 1.99, "HISS": 2.06, "r²SCAN": 1.95, "r²SCAN+rVV10": 1.95, "RPBE": 2.12}, "reverse_barrier_eV": {"HSE06": 2.35, "HISS": 2.5, "r²SCAN": 2.36, "r²SCAN+rVV10": 2.37, "RPBE": 2.23}, "reaction_energy_eV": {"HSE06": -0.35, "HISS": -0.44, "r²SCAN": -0.42, "r²SCAN+rVV10": -0.42, "RPBE": -0.11}, "eV over the neutral passivated site alone and HCl in the gas": {"start": {"HSE06": 0.19, "HISS": 0.13, "r²SCAN": -0.03, "r²SCAN+rVV10": -0.29, "RPBE": 0.59}, "top": {"HSE06": 2.18, "HISS": 2.19, "r²SCAN": 1.92, "r²SCAN+rVV10": 1.65, "RPBE": 2.71}, "end": {"HSE06": -0.16, "HISS": -0.31, "r²SCAN": -0.44, "r²SCAN+rVV10": -0.72, "RPBE": 0.48}}, "eV over the neutral passivated site alone and H₂ in the gas": {"start": {"HSE06": 0.41, "HISS": 0.47, "r²SCAN": 0.41, "r²SCAN+rVV10": 0.32, "RPBE": 0.32}, "top": {"HSE06": 2.4, "HISS": 2.54, "r²SCAN": 2.35, "r²SCAN+rVV10": 2.26, "RPBE": 2.45}, "end": {"HSE06": 0.06, "HISS": 0.03, "r²SCAN": -0.01, "r²SCAN+rVV10": -0.11, "RPBE": 0.21}}, "reaction_energy_between_the_separated_parts_eV": {"HSE06": -0.22, "HISS": -0.34, "r²SCAN": -0.43, "r²SCAN+rVV10": -0.61, "RPBE": 0.27}, "agreement_of_the_functionals": {"spread_of_the_barrier": "0.17 eV, or 9% of HSE06's barrier", "all_give_the_reaction_energy_one_sign": true}, "paths": {"HSE06": {"distance_along_it_angstrom": [0.0, 0.26, 1.42, 4.36, 6.83, 10.16, 12.27], "uncorrected_energy_eV": [0.0, 0.01, 0.13, 1.99, 0.68, -0.12, -0.35], "lengths_angstrom": {"Si140–H258": [1.46, 1.46, 1.47, 1.68, 2.63, 3.1, 4.32], "Si140–Cl259": [4.95, 4.93, 4.42, 2.46, 2.02, 2.0, 2.0], "H258–H260": [3.57, 3.42, 2.71, 0.9, 0.74, 0.74, 0.74], "Cl259–H260": [1.29, 1.28, 1.28, 1.71, 2.42, 3.16, 3.99]}}, "r²SCAN": {"distance_along_it_angstrom": [0.0, 2.04, 4.27, 6.34, 8.68, 10.94, 12.62], "uncorrected_energy_eV": [0.0, 0.3, 1.95, 0.78, 0.4, -0.27, -0.42], "lengths_angstrom": {"Si140–H258": [1.47, 1.47, 1.69, 2.56, 2.65, 3.19, 4.17], "Si140–Cl259": [5.07, 3.93, 2.47, 2.02, 2.01, 2.0, 2.0], "H258–H260": [3.59, 2.28, 0.9, 0.74, 0.73, 0.74, 0.74], "Cl259–H260": [1.29, 1.28, 1.74, 2.45, 2.5, 3.3, 3.86]}}}, "hydrogen's_vibrations_in_r²SCAN": {"moving_atoms_with_all_others_held": ["H258", "H260"], "harmonic_modes_per_cm": {"start": [276, 389, 820, 837, 2280, 2774], "top": ["549i", 300, 962, 1112, 1548, 2469], "end": [152, 173, 247, 297, 349, 4420]}, "zero_point_energy_to_add_eV": {"barrier": {"H": -0.061, "D": -0.043}, "reverse_barrier": {"H": 0.047, "D": 0.033}, "reaction_energy": {"H": -0.108, "D": -0.076}}}, "rates": {"about": "Estimates as (kT/h) exp(−barrier/kT), with any zero-point term above, and with no entropy or tunnelling. They are for atoms that already lie as at that end, so the supply of a reactant isn't in them. A barrier under 0.15 eV has none, nor has a path with no top between its ends, or an end that is held or that lies over a dip. The isotope ratio is from the harmonic partition functions of the modes above. An error of 0.1 eV is a factor of 18 at 125 °C, and of 6 at 400 °C.", "forward at 125 °C": {"log10_per_second": {"HSE06": -11.5, "HISS": -12.4, "r²SCAN": -11.0, "r²SCAN+rVV10": -11.0, "RPBE": -13.1}, "spread_in_decades": 2.1, "rate_over_that_with_D_for_every_moving_H": 2.1}, "forward at 400 °C": {"log10_per_second": {"HSE06": -1.3, "HISS": -1.8, "r²SCAN": -1.0, "r²SCAN+rVV10": -1.0, "RPBE": -2.3}, "spread_in_decades": 1.3, "rate_over_that_with_D_for_every_moving_H": 1.8}, "reverse at 125 °C": {"log10_per_second": {"HSE06": -17.4, "HISS": -19.3, "r²SCAN": -17.5, "r²SCAN+rVV10": -17.7, "RPBE": -15.9}, "spread_in_decades": 3.4, "rate_over_that_with_D_for_every_moving_H": 1.6}, "reverse at 400 °C": {"log10_per_second": {"HSE06": -4.8, "HISS": -5.9, "r²SCAN": -4.9, "r²SCAN+rVV10": -4.9, "RPBE": -3.9}, "spread_in_decades": 2.0, "rate_over_that_with_D_for_every_moving_H": 1.8}}, "electrons_in_HSE06": {"gap of Si, eV": 1.13, "start": {"iao_charges": {"H258": -0.18, "Cl259": -0.23, "H260": 0.23, "Si140": 1.57}, "localised orbitals over the valence edge of Si": [{"eV": -3.29, "spin": "both", "filling": 1.0, "largest_shares": {"Cl259": 0.55}}]}, "top": {"iao_charges": {"H258": -0.04, "Cl259": -0.42, "H260": 0.16, "Si140": 1.68}}, "end": {"iao_charges": {"H258": -0.01, "Cl259": -0.26, "H260": 0.01, "Si140": 1.66}}}, "ends_in_HSE06": {"start": [{"atom": "H258", "bonds_angstrom": {"Si140": 1.464}}, {"atom": "Cl259", "bonds_angstrom": {"H260": 1.285}}, {"atom": "H260", "bonds_angstrom": {"Cl259": 1.285}}, {"atom": "Si140", "bonds_angstrom": {"H258": 1.464, "O244": 1.608, "O224": 1.612, "O200": 1.619}, "bond_angles_degrees": [106.8, 107.4, 108.7, 109.9, 111.5, 112.6]}], "end": [{"atom": "H258", "bonds_angstrom": {"H260": 0.743}}, {"atom": "Cl259", "bonds_angstrom": {"Si140": 1.995}}, {"atom": "H260", "bonds_angstrom": {"H258": 0.743}}, {"atom": "Si140", "bonds_angstrom": {"O244": 1.591, "O224": 1.6, "O200": 1.604, "Cl259": 1.995}, "bond_angles_degrees": [106.9, 106.9, 109.0, 109.8, 111.6, 112.6]}]}, "near_atoms_in_HSE06_angstrom": {"start": {"H260": [0.37, -2.77, 0.99], "H258": [-0.04, 0.6, -0.1], "Cl259": [0.71, -3.83, 0.34], "Si140": [0.14, 0.72, -1.54], "O244": [-0.91, -0.22, -2.31], "O200": [1.67, 0.31, -1.9], "O250": [0.21, -1.33, 2.25], "O224": [-0.07, 2.23, -2.07], "O245": [-2.27, -0.5, 2.1], "O204": [-0.67, 2.14, 2.28], "Si130": [1.73, -0.83, 2.52], "O194": [1.62, 0.77, 2.72], "O240": [2.72, -1.17, 1.29], "O197": [-3.44, -0.24, -0.29], "Si158": [-1.29, -1.51, 2.86], "H134": [-0.93, -2.68, -2.02], "O192": [-3.05, 1.82, 1.22], "O210": [-1.44, 3.61, 0.14], "Si161": [0.93, 3.46, -2.33], "Si157": [2.53, -0.24, -3.16], "Si146": [-1.97, -0.31, -3.54], "O203": [-1.72, -3.02, 2.47], "O189": [2.34, 3.14, -1.63], "O220": [-3.44, -0.54, -2.91], "Si162": [-4.33, -0.66, -1.57], "O225": [3.1, -3.21, -1.65], "O216": [0.21, 5.35, 1.06], "O219": [-5.65, 0.28, -1.73], "O179": [-3.11, 5.2, -2.5], "Si122": [-3.71, 4.66, -3.9], "O221": [-5.09, 3.87, -3.57]}, "top, those over 0.1 Å from the start": {"H260": [0.0, 0.0, 0.0], "H258": [-0.13, 0.89, -0.05], "Cl259": [0.36, -1.6, -0.48], "Si140": [0.21, 0.55, -1.66], "O244": [-0.92, -0.16, -2.5], "O200": [1.77, 0.42, -2.04], "O250": [0.26, -1.27, 2.46], "O224": [-0.05, 2.14, -1.87], "H134": [-1.33, -2.67, -2.12], "O210": [-1.44, 3.69, 0.21], "Si161": [0.9, 3.38, -2.26], "Si157": [2.62, -0.25, -3.25], "Si146": [-2.05, -0.3, -3.65], "O225": [2.99, -3.25, -1.57], "O216": [0.25, 5.47, 1.01]}, "end, those over 0.1 Å from the start": {"H260": [-3.08, 2.44, -1.56], "H258": [-3.79, 2.35, -1.76], "Cl259": [-0.1, 0.41, 0.15], "Si140": [0.22, 0.74, -1.79], "O244": [-0.77, -0.22, -2.59], "O200": [1.76, 0.4, -2.07], "O250": [0.24, -1.36, 2.4], "O224": [-0.06, 2.26, -2.19], "O204": [-0.7, 2.2, 2.45], "H134": [-1.03, -2.64, -2.02], "O210": [-1.36, 3.63, 0.22], "Si157": [2.63, -0.25, -3.27], "Si146": [-2.0, -0.33, -3.64], "O220": [-3.38, -0.59, -2.85], "O225": [2.99, -3.23, -1.58], "O216": [0.25, 5.47, 1.02]}}, "run_times": ["r²SCAN relaxation in our DFT code (257 atoms): 65 s on 16 vCPUs (AMD EPYC).", "r²SCAN single point with a search for lower states in our DFT code, 5 runs (257 to 259 atoms): 113 to 252 s each on 16 vCPUs (AMD EPYC, Intel Xeon).", "sketches of the reaction's routes from a model of springs: 5 s on 2 vCPUs (AMD EPYC).", "searches for saddles and their ends with a learned potential, and not DFT (259 atoms): 142 s on one shared H100.", "r²SCAN single point in our DFT code, 2 runs (259 atoms): 37 to 51 s each on 16 vCPUs (AMD EPYC 9R45, Intel Xeon).", "r²SCAN relaxation of a reaction's end in our DFT code, 5 runs (257 to 259 atoms): 148 to 352 s each on 16 vCPUs (Intel Xeon).", "search of the reaction's routes with the learned potential PET-MAD (259 atoms): 698 s on 16 vCPUs (Intel Xeon).", "r²SCAN elastic band in our DFT code (259 atoms): 1,678 s on 16 vCPUs (AMD EPYC).", "HSE06 relaxation in our DFT code (257 atoms): 22 s on one H200.", "HSE06 single point with a search for lower states in our DFT code (257 atoms): 37 s on one H200.", "HSE06 relaxation of a reaction's end in our DFT code, 2 runs (259 atoms): 368 to 465 s each on 16 vCPUs (AMD EPYC, Intel Xeon).", "HSE06 elastic band in our DFT code (259 atoms): 4,869 s on 32 vCPUs (Intel Xeon).", "HSE06 single point with a search for lower states in our DFT code, 4 runs (257 to 259 atoms): 35 to 36 s each on one H100.", "HSE06 relaxation of a reaction's end in our DFT code (257 atoms): 18 s on one H100.", "HISS single point with a search for lower states in our DFT code, 4 runs (257 to 259 atoms): 50 to 51 s each on one H100.", "HISS single point with a search for lower states in our DFT code (257 atoms): 46 s on one H200.", "RPBE single point with a search for lower states in our DFT code, 5 runs (257 to 259 atoms): 91 to 272 s each on 16 vCPUs (AMD EPYC, Intel Xeon).", "r²SCAN+rVV10 single point with a search for lower states in our DFT code, 5 runs (257 to 259 atoms): 157 to 357 s each on 16 vCPUs (AMD EPYC, Intel Xeon).", "r²SCAN displacements of hydrogen in our DFT code, 3 runs (259 atoms): 475 to 516 s each on 16 vCPUs (Intel Xeon)."]}